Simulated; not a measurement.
{"formula": "LiZnFeF6", "space_group": "P321", "property": "relaxed structure and formation energy", "method": {"name": "r²SCAN+U (U = 2.5 eV on Fe)", "program": "dft", "known_error": "On oxides and halides with a U in our tests, it missed measured formation enthalpies by 0.03 eV per atom and volumes by 1% on average. Its competing phases and elements may have used any of our builds. Put on one zero, their energies agreed within 0.13 meV per atom in nine of ten, but about one magnetic run in fifty ended in another state."}, "notes": ["A learned potential took the relaxation's first steps, and DFT finished it. No distortion of lower symmetry was looked for, except any that an order of spins or orbitals brings, so the crystal may be unstable against one.", "The hull is built from a list of measured and predicted phases of these elements, in the same method. Most of those were relaxed by a learned potential and then loosely by DFT, which in a few left the potential's cell as it was.", "The energies of the metals with a U, and of O₂, F₂ and Cl₂, each have a shift that is fitted to measured formation enthalpies.", "In our tests on fluorides of Cr and Co, the method favoured the metal's higher valence by about 0.2 eV per metal atom, which bears on the energy above the hull.", "A label such as Li1 counts that element's sites, in the structure's order.", "The formation energy is relative to bcc Li, hcp Zn, Fe's fitted energy and F₂'s fitted energy.", "Our list of phases has no other structure of this formula, so none was compared.", "Its gap is called direct or indirect in the zone of the magnetic cell, which is twice as large as the crystal's primitive cell and folds its bands.", "In our tests on five chlorides and bromides, the gap in r²SCAN with a U was up to 1.5 eV too narrow. We have tested no fluoride, whose gap may be several eV too narrow.", "r²SCAN+U can choose the wrong magnetic order, or give one to a crystal that really has none."], "values": {"formation_energy_eV_per_atom": -2.758, "energy_above_hull_meV_per_atom": 0, "band_gap_eV": 3.64, "gap_is_direct": true, "least_direct_gap_eV": 3.64, "density_g_per_cm3": 4.2, "volume_Å3_per_atom": 10.65, "magnetic_order": "antiferromagnetic", "kind_of_order_is_decided_in_this_method": true, "net_moment_μB_per_formula_unit": 0.0, "dimensions_of_bonding": 3, "is_polar": false, "nearest_neighbours_Å": {"Fe–F": 1.93, "Li–F": 1.98, "Zn–F": 2.0}, "neighbours": {"Li1 and Li2": "6 F at 1.98 to 2.00 Å [LiF₆ octahedron, angles 83 to 94°]", "Zn": "6 F (2 at 2.00, 2 at 2.04 and 2 at 2.08 Å) [ZnF₆ octahedron, angles 81 to 96°]", "Fe": "6 F (2 at 1.93, 2 at 1.94 and 2 at 1.97 Å) [FeF₆ octahedron, angles 85 to 98°]", "F1, F2 and F3": "1 Fe at 1.93 to 1.97 Å, 1 Li at 1.98 to 2.00 Å and 1 Zn at 2.00 to 2.08 Å"}, "shortest_distances_of_other_pairs_Å": {"Li–Fe": 2.94, "Li–Zn": 3.02, "Zn–Fe": 3.64}, "lowest_mixture_of_other_formulas": [{"formula": "LiFeF4", "space_group": "Pbcn", "share_of_atoms": 0.667, "formation_energy_eV_per_atom": -2.828, "structure_is_from": "our own calculations"}, {"formula": "ZnF2", "space_group": "P4_2/mnm", "share_of_atoms": 0.333, "formation_energy_eV_per_atom": -2.605, "structure_is_from": "the Materials Project"}], "energy_above_that_mixture_meV_per_atom": -4}, "structure": {"cell": {"a": 8.56, "c": 4.53}, "sites": [["Li", "1a", 0, 0, 0], ["Li", "2d", "1/3", "2/3", 0.4958], ["Zn", "3e", 0.6473, 0, 0], ["Fe", "3f", 0.3146, 0, 0.5], ["F", "6g", 0.1076, 0.5377, 0.2636], ["F", "6g", 0.1095, 0.8858, 0.2392], ["F", "6g", 0.2188, 0.7798, 0.7306]], "relaxed_in": "r²SCAN+U (U = 2.5 eV on Fe)", "before_relaxation": {"source": "a guess, made by putting other elements into another crystal's structure, and relaxing or resizing it with learned potentials", "space_group": "P321", "cell": {"a": 8.523, "c": 4.539}, "sites": [["Li", "1a", 0, 0, 0], ["Li", "2d", "1/3", "2/3", 0.4937], ["Zn", "3e", 0.6483, 0, 0], ["Fe", "3f", 0.3157, 0, 0.5], ["F", "6g", 0.1083, 0.5378, 0.2618], ["F", "6g", 0.1109, 0.888, 0.2394], ["F", "6g", 0.2188, 0.7789, 0.7285]]}}, "notes_on_the_results": {"notes": ["Through its 6 F, Li1 shares edges with 3 Zn, and corners with 6 Fe. Through its 6 F, Li2 shares edges with 3 Fe, and corners with 6 Zn. Through its 6 F, Zn shares an edge with 1 Li, and corners with 4 Li and 6 Fe. Through its 6 F, Fe shares edges with 2 Li, and corners with 2 Li and 6 Zn.", "The relaxed crystal is itself among the listed phases, one built by analogy with a form of LiMnFeF₆.", "Occupations of the d shells' natural orbitals, out of 1 for each spin, with U = 2.5 eV on Fe: Fe, majority 0.99 × 5 and minority 0.20 × 2, 0.08 × 2, 0.07."]}, "run_times": {"relaxation_and_ground_state": ["The learned potential PET-OMat, first guess at the structure, which DFT may not use (27 atoms): 9 s on 4 vCPUs (AMD EPYC).", "r²SCAN+U single point, 6 runs (27 atoms): from 6 s (36 k-points, light settings) to 22 s (72 k-points, spin-polarised, light settings) on 4 vCPUs (AMD EPYC), summing to 91 s.", "r²SCAN+U single point, 11 runs (spin-polarised): from 9 s (27 atoms, 36 k-points, light settings) to 56 s (27 atoms, 200 k-points) on 16 vCPUs, summing to 4.9 min.", "r²SCAN+U relaxation (27 atoms, 36 k-points, spin-polarised, 6 steps): 11 s on 16 vCPUs (AMD EPYC).", "r²SCAN+U single point with band energies, 2 runs (54 atoms, 100 k-points, spin-polarised): 99 s (bands at 51 k-points) and 2.8 min (bands at 15 k-points) on 16 vCPUs (Intel Xeon).", "Together these used 2.6 vCPU-hours."]}}